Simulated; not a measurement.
{"formula": "Hf2Pd9Ga", "space_group": "P4/mmm", "property": "electric field gradients and quadrupole couplings", "method": {"name": "r²SCAN", "program": "our DFT code", "known_error": "In our tests on 74 crystals, 83 quadrupole couplings of various elements lay typically 10% from the measured ones, and within 25% four times in five, though small ones can be far off."}, "notes": ["The gradients are for atoms at rest. Vzz is the tensor's principal value of largest size. A coupling is the size of eQVzz/h, for the isotope's tabulated quadrupole moment Q (Stone, IAEA, INDC(NDS)-0833, 2021). A site's number counts its element's sites in the structure's order.", "Spin–orbit coupling is left out, which can move the gradients at and beside Hf. In our tests it moved some heavy elements' by next to nothing, and Bi's in Bi₂Se₃ by over half.", "At Pd1, Pd2, Pd3 and Pd4, a coarser mesh of k-points may change the gradient by up to a quarter, or by 0.04 × 10²¹ V/m² where it is small."], "caution": "Some of these results are doubtful; see the notes after them.", "values": {"sites": {"Hf": {"Vzz_1e21_V_per_m2": null}, "Pd1": {"Vzz_1e21_V_per_m2": -7.34, "asymmetry": 0.0, "isotope": "105Pd", "quadrupole_coupling_size_MHz": 117, "highest_NQR_line_MHz": 35.1}, "Pd2": {"Vzz_1e21_V_per_m2": -8.17, "asymmetry": 0.06, "isotope": "105Pd", "quadrupole_coupling_size_MHz": 130, "highest_NQR_line_MHz": 39.1}, "Pd3": {"Vzz_1e21_V_per_m2": -9.97, "asymmetry": 0.0, "isotope": "105Pd", "quadrupole_coupling_size_MHz": 159, "highest_NQR_line_MHz": 47.7}, "Pd4": {"Vzz_1e21_V_per_m2": -9.51, "asymmetry": 0.05, "isotope": "105Pd", "quadrupole_coupling_size_MHz": 152, "highest_NQR_line_MHz": 45.5}, "Ga": {"Vzz_1e21_V_per_m2": 0.26, "asymmetry": 0.0, "Vzz_axis": "along c", "isotope": "69Ga", "quadrupole_coupling_size_MHz": 1.09, "highest_NQR_line_MHz": 0.547}}}, "structure": {"cell": {"a": 3.961, "c": 11.797}, "sites": [["Hf", "2g", 0, 0, 0.3274], ["Pd", "1c", 0.5, 0.5, 0], ["Pd", "2e", 0, 0.5, 0.5], ["Pd", "2h", 0.5, 0.5, 0.3313], ["Pd", "4i", 0, 0.5, 0.1633], ["Ga", "1a", 0, 0, 0]], "relaxed_in": "r²SCAN", "starting_structure": "a calculated one from the Alexandria database"}, "ground_state": {"method": "r²SCAN", "program": "our DFT code", "energy_above_hull_meV_per_atom": 1, "magnetic_order": "none"}, "notes_on_the_results": {"notes": ["In 10²¹ V/m², Vzz comes out as +0.17 (asymmetry 0.00) at Hf. That isn't given as a value, since it changes much with the k-points.", "By Löwdin's projections, Ga's p orbital along the axis of Vzz holds 0.70 electrons, and the two across it 0.67 each on average. These counts move charge from anions to cations, so they compare only between sites with like neighbours, and to about 0.03 electron. In our tests an imbalance of under 0.2 electron followed the gradient poorly.", "The gradient at Pd1, Pd2, Pd3 and Pd4 is what is left of large parts that cancel. In our repeats of gradients over 0.3 × 10²¹ V/m² that passed our other checks, our DFT code's and VASP's sizes differed by over a quarter at 3 of 36 sites of Pd and 12 of 55 of Pt."]}, "run_times": {"this_property": ["Our DFT code, r²SCAN single point with electric field gradients (12 atoms, 1,014 k-points): 37 s on 16 vCPUs (Intel Xeon).", "Our DFT code, r²SCAN single point with electric field gradients (12 atoms, 486 k-points): 54 s on 4 vCPUs (Intel Xeon).", "Our DFT code, r²SCAN single point (12 atoms, 486 k-points): 80 s on 4 vCPUs (Intel Xeon).", "Together these used 19 vCPU-minutes."]}}